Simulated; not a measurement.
{"formula": "LaIrSbO", "space_group": "P4/nmm", "property": "optical response and colour of a metal", "method": {"name": "r²SCAN", "program": "dft", "known_error": "In our tests on 21 metals, its reflectance near 633 nm missed the measured one by 4 percentage points in the median, but by 19 to 28 in copper, TiN and AuAl₂, and in an earlier test by 38 in VN."}, "notes": ["The spectrum is that of independent particles, without local fields or spin–orbit coupling. The free electrons' damping isn't calculated, but taken as 0.1 eV. The transitions between bands are smeared by 0.1 eV, and their lifetimes, which would smooth peaks and dips, are left out.", "A reflectance is a flat surface's at normal incidence, and the colour is that of its mirror reflection in daylight. They and ε are means over polarisations. The film is free-standing and has that mean ε, and the sunlight is AM1.5G. The sphere is far smaller than the wavelength, and a value for a range is a mean over photon energy. The dip is the lowest clear local minimum from 390 to 750 nm, and its place is only rough.", "r²SCAN misplaces the f levels of La, so the transitions from or to them are unreliable.", "The lowest plasmon is taken as the first energy at which ε₁ rises through zero with an ε₂ under 2, or under 5 if that zero is sharp. The strongest peak of energy loss can lie far higher. Over 8 eV ε₁ often grazes zero, so the plasmon can be many eV wide, and another zero could have counted. Its energy hasn't been tested against measurement."], "structure": {"origin_choice": 2, "cell": {"a": 4.218, "c": 9.038}, "sites": [["La", "2c", 0.25, 0.25, 0.372], ["Ir", "2a", 0.75, 0.25, 0], ["Sb", "2c", 0.25, 0.25, 0.831], ["O", "2b", 0.75, 0.25, 0.5]], "relaxed_in": "r²SCAN", "starting_structure": "a guess, made by putting other elements into a known structure and scaling its cell"}, "values": {"unscreened_plasma_energy_of_free_electrons_eV": 3.09, "least_unscreened_plasma_energy_over_polarisations_eV": 0.8, "polarisation_of_plasmon_and_onset": "across c", "lowest_plasmon_eV": 13.69, "interband_onset_eV": 0.56, "reflectance_percent": {"450 nm": 32, "550 nm": 42, "633 nm": 41, "650 nm": 39}, "permittivity_at_633_nm": {"ε1": 12, "ε2": 11}, "dip_in_reflectance": {"wavelength_nm": 430, "reflectance_percent": 32}, "interband_ε2": {"0.5 eV": 0.31, "0.75 eV": 3.2, "1 eV": 6.4, "1.25 eV": 8.5, "1.5 eV": 6.9, "2 eV": 12, "3 eV": 8.2, "5 eV": 9.9}, "colour_CIELAB": {"L*": 71, "a*": -5, "b*": 10, "C*": 11}, "sunlight_absorbed_by_an_opaque_piece_percent": 62, "daylight_through_a_10_nm_film_percent": 33, "width_of_hyperbolic_range_eV": 0.4, "absorption_of_a_small_sphere_in_water_um2_per_um3": {"400 to 700 nm": 13, "700 to 1350 nm": 5.5}, "mean_interband_ε2_from_800_to_2500_nm": 5.5}, "ground_state": {"method": "r²SCAN", "program": "dft", "energy_above_hull_meV_per_atom": 18, "magnetic_order": "none"}, "notes_on_the_results": {"notes": ["The free electrons' plasma energy is 3.09 eV (3.7 across c and 0.8 along c). The plasmon is given for light polarised across c, where the crystal conducts best. That polarisation's ε₁ first rises through zero at 0.85 eV, but with an ε₂ of 8.1 that is too damped to count as a plasmon. The lowest zero that is sharp, or has little loss, is the plasmon at 13.69 eV.", "Up to 8 eV, the mean ε₂ of the transitions between bands has 6 peaks, of which the lowest in energy and the most prominent are 8.6 at 1.3 eV, 13 at 2.3 eV, 12 at 3.3 eV and 10 at 4.9 eV. For light polarised across c, the ε₂ of the transitions between bands first reaches 1 at 0.56 eV. A clear window, in which it stays under 1 just above the plasmon, is looked for only where the plasmon lies under 5 eV.", "At 633 nm, depending on the polarisation, it reflects 43% across c and 36% along c, a contrast of 7 points.", "Between 0.5 and 5 eV, a small sphere of it in water absorbs with its most prominent peak at 4.08 eV, where its cross-section for each volume is 42 μm² per μm³ and ε is −0.16 + 5.4i for the polarisation that absorbs most. The sphere's plasmon needs ε₁ near −3.5 and a small ε₂.", "From 0.3 eV, the lowest energy that is looked at, to 0.70 eV the crystal is hyperbolic: ε₁ is negative for one polarisation and positive for another, and in both larger in size than ε₂. The loss matters least at 0.46 eV, where ε is −46 + 14i across c and 8.8 + 0.66i along c. Its upper end is set by the negative ε₁, and just beyond it ε is −7.4 + 8.0i across c."]}, "run_times": {"this_property": ["r²SCAN single point with independent-particle optics (8 atoms, 384 k-points, 192-point k-mesh for the optics, 131 bands, k·p interpolation between the k-points): 60 s on 4 vCPUs (AMD EPYC)."]}}